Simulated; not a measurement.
{"formula": "BaLa2P", "space_group": "R-3m", "property": "magnetic ground state among collinear orders", "method": {"name": "r²SCAN+rVV10", "program": "dft", "known_error": "On metals with no moment on V to Ni or in an f shell in our tests, it told rightly whether a magnet has a net moment or is an antiferromagnet in 4 of 7, gave moments to 7 of 18 that have no magnetic order, and made weak magnets' moments several times too large. Its competing phases and elements may have used any of our builds. Put on one zero, their energies agreed within 0.13 meV per atom in nine of ten, but about one magnetic run in fifty ended in another state."}, "notes": ["The moments are spins alone, and a site's is that within a sphere whose radius is about 0.4 of its atom's shortest bond.", "r²SCAN+rVV10 can give a metal moments that are too large, or that the real one lacks, and can choose the wrong order."], "caution": "Some of these results are doubtful; see the notes after them.", "values": {"magnetic_order": "ferromagnetic", "kind_of_order_is_decided_in_this_method": true, "net_moment_μB_per_formula_unit": 1.01, "magnetisation_T": 0.073, "site_moments_μB": {"Ba": 0.2, "La": 0.09}, "spin_polarisation_at_fermi_level_percent": -1, "list_of_orders": [{"order": "parallel spins", "energy_meV_per_magnetic_atom": 0}, {"order": "spins opposed in none of the Ba–Ba pairs at 4.17 Å and all at 10.95 Å", "energy_meV_per_magnetic_atom": 15.1}, {"order": "spins opposed in 2/3 of the Ba–Ba pairs at 4.17 Å and 2/3 at 10.95 Å", "energy_meV_per_magnetic_atom": 18.3}, {"order": "spins opposed in 2/3 of the Ba–Ba pairs at 4.17 Å and 1/3 at 10.95 Å", "energy_meV_per_magnetic_atom": 25}]}, "structure": {"cell": {"a": 4.168, "c": 32.055}, "sites": [["Ba", "3a", 0, 0, 0], ["La", "6c", 0, 0, 0.2187], ["P", "3b", 0, 0, 0.5]], "relaxed_in": "r²SCAN+rVV10", "starting_structure": "a calculated one from the Alexandria database"}, "ground_state": {"method": "r²SCAN+rVV10", "program": "dft", "energy_above_hull_meV_per_atom": 101}, "notes_on_the_results": {"notes": ["By their coarse meshes of k-points, the list's energies can be several meV off.", "The polarisation is averaged over about 0.1 eV, and is negative since it favours the minority spin.", "This is the lowest state found from six collinear starts. The list's distances and energies, per Ba, are from rougher runs with fewer k-points, on the structure relaxed from parallel spins. With the two compared states relaxed and with the full k-points, the best other state (spins opposed in 2/3 of the pairs at 4.17 Å and 2/3 at 10.95 Å) lies 7.4 meV per Ba higher. Most of the moment lies outside the spheres of the atoms that count as magnetic, so these energies aren't couplings between those atoms' spins. The list leaves out further states, from +31 up.", "The best other state, which lay at +18.3 meV per Ba in the rougher runs, has relaxed into a structure that differs from the ground state's by a strain of up to 3.1% and shifts of up to 0.08 Å. A start with parallel spins that is relaxed from there reaches no clearly lower form."]}}